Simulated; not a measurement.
{"material": "amorphous SiO₂/largely crystalline HfO₂ with an oxide layer of 75% La and 25% Dy", "family": "dipole layers between amorphous silica and largely crystalline hafnia", "design": {"dopant": "La", "codopant": "Dy", "share": 25}, "added_cations_1e14_per_cm2": {"Dy": 1.81, "La": 5.44}, "method": "Learned potentials made this structure. NEP89 quenched the two films, and PET-MAD relaxed them, and then, with every mass set to 25 u, melted the middle of the stack at 5000 K, held it at 3200 K for 4.5 ps, cooled it to 1400 K in 9 ps and then to 100 K, and relaxed it. r²SCAN in our DFT code at 500 eV (PAW, Γ point, dipole correction) then relaxed it for up to 12 steps, towards 0.12 eV/Å. Atoms tagged 0 stayed where the potentials put them, and those tagged 2 moved as one body. The undoped stacks' and crystalline oxides' values were calculated beforehand in our DFT code, with the same PAW files. A threshold shift is the vacuum step of a blank, which is the same stack with a layer of HfO₂, less this stack's. The learned potential is poor for open 4f shells, so it melted Y in place of Dy, and only the DFT relaxation tells the two apart. There Dy is trivalent, with its 4f electrons held in the core, so their levels are left out of the gap.", "check_against_measurements": "This method missed its check: for six elements, differences between mean shifts were 0.32 V off, where 0.25 was allowed and predicting no change gives 0.44. That supports a large change's direction, and not its size. The other quantities are unchecked. Measured with Dy alone, in other stacks: about −0.25 V from a 1 nm cap, of which an unknown share reached the interface (Van Elshocht et al., Journal of Vacuum Science and Technology B 27, 209, 2009).", "limits": "There is no silicon channel, gate metal or fixed charge, and the layer was put at the interface by hand. The potentials have no explicit long-range electrostatics. PET-MAD's energies favour large dipoles more than r²SCAN's do, so it probably exaggerates differences between layers. The slab's free faces can set its gap. The melt's height is fixed by an assumed volume for each oxide, which the added thickness mostly repeats.", "note": "This is one small glass. Its step scatters from glass to glass by 0.6 to 1.2 V, depending on the layer, so only the mean of many is a prediction. A state's shares are as our DFT code divides it among the atoms, and another division would give other shares.", "caution": "Some of these results are doubtful; see the notes after them.", "zero_of_the_shifts": "The blank only adds HfO₂ to HfO₂, which should shift nothing, yet its vacuum step lies 0.26 ± 0.05 V from that of the stack with no layer, for an unknown cause. So the zero of these shifts is unsure by about that much, and those from the blank were mostly more negative than the measured ones.", "threshold_shift_of_all_cells_V": {"mean": -0.62, "standard_error": 0.06, "cells": 127, "mean_from_the_stack_with_no_layer": -0.359}, "r2SCAN": {"vacuum_step_hafnia_less_silica_eV": -1.28, "slab_gap_eV": 4.075, "highest_filled_state_shares": {"Si": 0.01, "O": 0.93, "Hf": 0.03, "La": 0.03, "Dy": 0.0}, "lowest_empty_state_shares": {"Si": 0.0, "O": 0.39, "Hf": 0.6, "La": 0.0, "Dy": 0.0}, "threshold_shift_V": 0.013, "largest_force_left_eV_per_angstrom": 0.103, "dopants": {"Dy": {"effective_coordination_number": 4.57, "oxygen_bond_angstrom": 2.197, "share_of_its_oxygens_on_Si": 0.6, "share_of_its_oxygens_on_Hf": 0.3}, "La": {"effective_coordination_number": 5.43, "oxygen_bond_angstrom": 2.419, "share_of_its_oxygens_on_Si": 0.56, "share_of_its_oxygens_on_Hf": 0.4}}, "Si_O_Si_bridges": 41, "oxygens_on_one_Si": 14, "O_O_bonds": 0}, "structure_from_the_learned_potentials": {"cell_angstrom": [10.5, 10.5, 29.0], "elements": "Si O Si O O O O O O Si O O Si O O O Si O O O Si O O O Si O O O O O Si O Si Si Si Si Si Si O O O O O Si Si O O O Si O O Si O Si Si O O Si O Si O O O O Si O O O O O Si O O O O Hf O O O O Hf O O Hf O Hf Hf O O O O O Hf O Hf O Hf O Hf Hf Hf O Hf O Hf O Hf O Hf O O Hf O O Hf O Hf O O O O O O Hf Hf Hf Hf O O O O Hf O O O O O O O O O Hf O O O La Dy La O O O O O O O La O La O O La La O Dy", "tags": "11010110011110111000000011111010111100011100100100101001100110111001000112222112122212121111211211121212221122211211221112111221122222221111221211111111111111111111", "positions_angstrom": [[8.791, 2.42, 14.166], [9.998, 1.352, 14.151], [9.562, 9.841, 6.296], [9.742, 8.296, 11.503], [8.583, 8.67, 5.688], [1.431, 2.678, 9.597], [2.376, 6.706, 12.193], [3.155, 3.699, 7.851], [9.185, 4.072, 5.591], [5.801, 5.951, 12.823], [0.823, 1.227, 11.819], [5.017, 7.3, 12.157], [7.516, 7.38, 9.404], [2.905, 9.26, 7.583], [3.45, 8.309, 10.188], [5.597, 3.584, 9.396], [2.381, 9.13, 9.218], [1.441, 1.63, 7.286], [7.373, 2.01, 5.77], [2.531, 6.176, 7.301], [7.741, 3.559, 6.222], [5.068, 5.57, 7.58], [2.299, 7.861, 5.36], [6.284, 1.317, 8.042], [1.782, 6.089, 13.608], [3.395, 9.134, 12.685], [9.077, 6.993, 9.39], [5.184, 5.464, 14.213], [2.214, 0.131, 9.804], [8.574, 0.166, 7.313], [8.37, 9.16, 11.598], [7.752, 3.458, 7.878], [3.457, 7.814, 11.772], [6.786, 2.64, 8.873], [5.394, 5.014, 10.128], [7.654, 1.515, 11.513], [7.122, 0.737, 6.786], [2.515, 6.272, 5.683], [0.587, 4.054, 7.306], [5.41, 4.745, 11.73], [6.183, 1.147, 12.008], [3.878, 5.501, 9.713], [2.121, 0.061, 5.382], [1.067, 1.28, 5.718], [0.846, 0.771, 13.402], [4.037, 5.784, 5.206], [10.129, 0.573, 5.383], [0.999, 8.253, 9.453], [3.575, 5.255, 8.135], [0.416, 9.106, 6.807], [2.193, 1.281, 14.146], [7.108, 8.424, 6.387], [7.602, 2.006, 15.12], [5.492, 5.781, 6.02], [1.964, 9.177, 6.257], [0.29, 5.937, 10.877], [7.27, 8.542, 10.536], [1.657, 3.068, 8.023], [7.347, 8.009, 7.946], [1.974, 1.521, 10.669], [0.74, 9.686, 13.724], [6.373, 9.893, 6.227], [6.588, 6.089, 9.773], [3.269, 2.046, 11.455], [10.41, 7.357, 10.277], [0.985, 2.749, 5.008], [1.237, 5.369, 5.135], [7.727, 2.344, 10.134], [6.233, 7.219, 5.754], [6.572, 4.59, 5.694], [0.334, 4.105, 5.706], [7.684, 9.135, 13.069], [2.489, 6.794, 18.25], [2.515, 8.24, 22.171], [0.752, 3.307, 23.986], [4.264, 7.127, 22.458], [6.009, 5.72, 21.972], [0.623, 8.586, 16.44], [5.824, 4.089, 18.72], [7.768, 0.5, 23.923], [6.08, 0.147, 19.778], [4.26, 3.311, 23.984], [0.758, 0.498, 23.929], [4.257, 1.876, 22.46], [4.319, 3.071, 16.309], [0.764, 7.124, 22.464], [9.431, 5.725, 19.814], [7.755, 3.31, 23.982], [7.814, 4.381, 20.335], [4.346, 9.542, 20.072], [2.689, 9.418, 18.193], [8.832, 4.61, 18.07], [9.506, 4.46, 23.559], [9.533, 1.976, 18.448], [6.169, 5.706, 19.885], [2.502, 0.463, 21.974], [9.533, 0.479, 19.866], [4.296, 1.59, 20.183], [7.705, 3.087, 18.846], [2.506, 4.459, 23.559], [2.585, 0.274, 19.781], [6.007, 2.991, 22.164], [0.958, 8.198, 18.301], [4.256, 5.751, 23.926], [0.754, 1.873, 22.457], [4.27, 8.559, 23.986], [7.776, 8.073, 17.778], [4.234, 7.921, 16.447], [6.009, 4.461, 23.554], [7.763, 8.56, 23.984], [6.014, 8.243, 22.163], [4.338, 8.15, 18.411], [0.587, 4.452, 19.834], [9.507, 5.72, 21.978], [2.342, 5.645, 19.903], [6.094, 6.879, 18.241], [9.517, 9.712, 23.555], [9.517, 8.241, 22.171], [2.487, 1.602, 18.211], [7.722, 1.63, 20.353], [0.773, 6.942, 20.321], [0.768, 8.556, 23.992], [2.987, 4.063, 18.904], [4.313, 2.718, 18.223], [0.949, 2.984, 18.485], [7.759, 1.876, 22.453], [6.016, 9.709, 23.554], [7.752, 6.93, 20.319], [9.586, 7.28, 18.451], [6.011, 0.467, 21.972], [7.755, 5.752, 23.931], [7.763, 7.126, 22.459], [4.26, 0.5, 23.928], [2.505, 2.988, 22.174], [9.512, 0.466, 21.968], [2.5, 5.715, 21.976], [6.176, 1.599, 18.267], [8.124, 9.501, 16.44], [4.268, 6.613, 20.218], [0.595, 9.738, 19.57], [0.758, 5.748, 23.936], [2.515, 9.709, 23.56], [8.024, 9.712, 19.412], [9.506, 2.994, 22.166], [0.871, 1.644, 20.338], [3.852, 2.745, 13.509], [9.76, 5.205, 16.089], [9.249, 5.013, 12.233], [4.856, 0.036, 14.53], [0.146, 6.186, 13.853], [7.393, 6.163, 12.76], [2.405, 7.029, 14.772], [8.6, 0.218, 11.25], [2.396, 4.606, 13.887], [9.264, 3.934, 14.439], [3.744, 5.59, 15.991], [8.356, 2.572, 12.558], [2.726, 9.359, 15.154], [0.939, 4.135, 16.932], [8.388, 6.931, 16.175], [9.443, 8.513, 14.732], [6.378, 0.44, 16.139], [5.908, 9.444, 18.075], [5.513, 9.73, 12.704]]}, "structure_after_r2SCAN": {"cell_angstrom": [10.5, 10.5, 29.0], "elements": "Si O Si O O O O O O Si O O Si O O O Si O O O Si O O O Si O O O O O Si O Si Si Si Si Si Si O O O O O Si Si O O O Si O O Si O Si Si O O Si O Si O O O O Si O O O O O Si O O O O Hf O O O O Hf O O Hf O Hf Hf O O O O O Hf O Hf O Hf O Hf Hf Hf O Hf O Hf O Hf O Hf O O Hf O O Hf O Hf O O O O O O Hf Hf Hf Hf O O O O Hf O O O O O O O O O Hf O O O La Dy La O O O O O O O La O La O O La La O Dy", "tags": "11010110011110111000000011111010111100011100100100101001100110111001000112222112122212121111211211121212221122211211221112111221122222221111221211111111111111111111", "positions_angstrom": [[9.228, 2.4, 14.122], [10.307, 1.196, 14.113], [9.562, 9.841, 6.296], [9.922, 8.299, 11.462], [8.583, 8.67, 5.688], [1.486, 2.7, 9.599], [2.668, 6.748, 12.038], [3.155, 3.699, 7.851], [9.185, 4.072, 5.591], [6.123, 5.986, 12.658], [1.055, 1.335, 11.805], [5.31, 7.316, 11.985], [7.601, 7.384, 9.391], [2.905, 9.26, 7.583], [3.64, 8.346, 10.059], [5.637, 3.56, 9.389], [2.497, 9.172, 9.202], [1.441, 1.63, 7.286], [7.373, 2.01, 5.77], [2.531, 6.176, 7.301], [7.741, 3.559, 6.222], [5.068, 5.57, 7.58], [2.299, 7.861, 5.36], [6.284, 1.317, 8.042], [2.193, 6.106, 13.463], [3.729, 9.163, 12.54], [9.178, 7.045, 9.346], [5.634, 5.592, 14.109], [2.35, 0.171, 9.776], [8.574, 0.166, 7.313], [8.561, 9.175, 11.545], [7.752, 3.458, 7.878], [3.752, 7.844, 11.626], [6.827, 2.623, 8.882], [5.47, 5.016, 10.074], [7.904, 1.557, 11.468], [7.122, 0.737, 6.786], [2.515, 6.272, 5.683], [0.587, 4.054, 7.306], [5.575, 4.753, 11.672], [6.426, 1.259, 11.984], [3.934, 5.489, 9.707], [2.121, 0.061, 5.382], [1.067, 1.28, 5.718], [1.209, 0.788, 13.338], [4.037, 5.784, 5.206], [10.129, 0.573, 5.383], [1.113, 8.32, 9.416], [3.575, 5.255, 8.135], [0.416, 9.106, 6.807], [2.519, 1.344, 14.099], [7.108, 8.424, 6.387], [8.085, 2.167, 15.19], [5.492, 5.781, 6.02], [1.964, 9.177, 6.257], [0.51, 5.959, 10.695], [7.412, 8.569, 10.526], [1.657, 3.068, 8.023], [7.347, 8.009, 7.946], [2.167, 1.573, 10.619], [1.236, 9.686, 13.498], [6.373, 9.893, 6.227], [6.656, 6.096, 9.692], [3.515, 2.065, 11.314], [10.545, 7.385, 10.191], [0.985, 2.749, 5.008], [1.237, 5.369, 5.135], [7.867, 2.387, 10.091], [6.233, 7.219, 5.754], [6.572, 4.59, 5.694], [0.334, 4.105, 5.706], [7.936, 9.192, 13.041], [3.218, 6.858, 17.926], [3.323, 8.31, 21.82], [1.56, 3.376, 23.635], [5.072, 7.196, 22.107], [6.818, 5.789, 21.621], [1.193, 8.765, 16.27], [6.621, 4.116, 18.353], [8.576, 0.569, 23.572], [6.852, 0.21, 19.449], [5.068, 3.38, 23.633], [1.566, 0.567, 23.578], [5.066, 1.945, 22.108], [4.918, 3.128, 15.982], [1.572, 7.193, 22.113], [10.222, 5.726, 19.48], [8.564, 3.379, 23.631], [8.6, 4.414, 19.953], [5.103, 9.622, 19.746], [3.427, 9.476, 17.878], [9.672, 4.599, 17.739], [10.314, 4.529, 23.208], [10.356, 2.016, 18.082], [6.946, 5.734, 19.53], [3.31, 0.533, 21.623], [10.32, 0.55, 19.519], [5.088, 1.668, 19.854], [8.475, 3.111, 18.447], [3.314, 4.528, 23.208], [3.364, 0.342, 19.452], [6.816, 3.06, 21.813], [1.677, 8.267, 18.061], [5.064, 5.82, 23.574], [1.562, 1.942, 22.106], [5.078, 8.628, 23.635], [8.524, 8.088, 17.528], [4.915, 8.032, 16.137], [6.817, 4.53, 23.202], [8.572, 8.629, 23.633], [6.822, 8.313, 21.812], [5.083, 8.195, 18.074], [1.405, 4.498, 19.498], [10.315, 5.789, 21.627], [3.134, 5.697, 19.568], [6.839, 6.903, 17.91], [10.325, 9.781, 23.204], [10.326, 8.31, 21.82], [3.266, 1.664, 17.881], [8.516, 1.704, 19.988], [1.568, 6.995, 19.996], [1.577, 8.626, 23.64], [3.823, 4.163, 18.533], [5.098, 2.765, 17.87], [1.729, 3.04, 18.134], [8.567, 1.945, 22.102], [6.825, 9.778, 23.203], [8.53, 6.97, 19.953], [10.364, 7.266, 18.148], [6.819, 0.536, 21.621], [8.563, 5.821, 23.58], [8.572, 7.196, 22.107], [5.069, 0.569, 23.576], [3.313, 3.057, 21.823], [10.32, 0.536, 21.617], [3.308, 5.784, 21.625], [6.919, 1.602, 17.899], [8.775, 9.495, 16.158], [5.053, 6.67, 19.878], [1.388, 9.8, 19.336], [1.566, 5.818, 23.585], [3.323, 9.778, 23.208], [8.83, 9.77, 19.099], [10.314, 3.063, 21.815], [1.67, 1.736, 19.992], [4.266, 2.7, 13.372], [10.517, 5.254, 15.793], [9.598, 4.938, 12.093], [5.235, 0.153, 14.317], [0.551, 6.177, 13.643], [7.714, 6.13, 12.456], [2.74, 7.04, 14.671], [8.784, 0.226, 11.142], [2.838, 4.645, 13.721], [9.889, 3.858, 14.277], [4.153, 5.549, 15.833], [8.687, 2.528, 12.533], [3.207, 9.418, 15.023], [1.793, 4.277, 16.629], [9.094, 6.924, 15.942], [9.991, 8.515, 14.448], [6.958, 0.303, 15.808], [6.684, 9.454, 17.808], [5.793, 9.773, 12.496]]}, "notes_on_the_results": {"known_limit": "Where our DFT code holds a lanthanide's 4f shell in the core, it uses pslibrary's PAW files with an added f projector. That projector was set by agreement with VASP, so a repeat in VASP isn't wholly independent. "}, "run_times": ["melt and quench of 2 cells with the learned potential PET-MAD, 64 runs (164 atoms): 2,838 to 6,521 s each on 4 vCPUs (AMD EPYC, Intel Xeon).", "r²SCAN relaxation in our DFT code, 127 runs (164 atoms): 148 to 838 s each on 16 vCPUs (AMD EPYC, Intel Xeon).", "HSE06 single point in our DFT code, 4 runs (164 atoms): 502 to 893 s each on 16 vCPUs (AMD EPYC, Intel Xeon)."]}